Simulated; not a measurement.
{"formula": "MgGeS3", "space_group": "C2/m", "property": "orbital make-up of the electronic states", "method": {"name": "r²SCAN+rVV10, with Löwdin's projections of the states", "program": "our DFT code", "known_error": "In our tests on 61 crystals, our DFT code and VASP agreed within 0.05 eV on a centre and 1 point on a share nine times in ten, but another choice of orbitals often changes a share by 10 to 60% of itself, and typically moves a centre by 0.1 eV, or by 0.3 for an early metal's d and 0.7 for a metal's p."}, "notes": ["Our DFT code projects the states on free atoms' orbitals, made orthogonal by Löwdin's method, and our own script averages over energy, so counts and shares are approximate.", "A shell's centre is the mean energy of the middle 80% of its filled states, over all its element's atoms, and its marks are the means around their 10% and 90% points. Its count includes its share of the bonds, so a formally empty shell has one too.", "Energies are from the valence-band top, and states are counted down to −17 eV. A shell may have gaps between its marks, so its centre is a mean and needn't be a level. Weight in a distant band can pull a mark far out, and the centre too.", "The shares of the highest filled and the lowest empty state are means over any states that are degenerate with them. Those within 0.3 eV can differ, since a flatter band nearby can outweigh that state.", "The rest of the states lies in shells that aren't named, such as most elements' outer s, or in no orbital, as between the atoms. Most metals' empty p shells aren't projected on, so their neighbours' counts and shares take in part of that weight.", "The remaining notes are on the crystal's structure and ground state.", "The gap in r²SCAN+rVV10 is typically 20 to 30% too narrow, by our tests."], "structure": {"cell": {"a": 12.422, "b": 3.57, "c": 9.916, "beta": 93.73}, "sites": [["Mg", "4i", 0.1449, 0, 0.3993], ["Ge", "4i", 0.421, 0, 0.213], ["S", "4i", 0.1427, 0, 0.9057], ["S", "4i", 0.3498, 0, 0.4159], ["S", "4i", 0.4029, 0, 0.767]], "relaxed_in": "r²SCAN+rVV10", "starting_structure": "a calculated one from the Alexandria database"}, "values": {"filled_shells": {"Ge 4s": {"electrons_per_atom": 1.2, "centre_eV": -9.91, "lower_mark_eV": -14.1, "upper_mark_eV": -6.3}, "Ge 4p": {"electrons_per_atom": 2.2, "centre_eV": null, "lower_mark_eV": null, "upper_mark_eV": -2.4}, "S 3p": {"electrons_per_atom": 4.8, "centre_eV": -2.14, "lower_mark_eV": -5.1, "upper_mark_eV": -0.4}}, "shares_within_0.3_eV_of_the_valence_band_top_percent": {"S 3p": 97, "Ge 4p": 1, "the rest": 2}, "shares_within_0.3_eV_of_the_conduction_band_bottom_percent": {"S 3p": 34, "Ge 4s": 28, "Ge 4p": 16, "the rest": 22}, "shares_of_the_highest_filled_state_percent": {"S 3p": 98, "the rest": 2}, "shares_of_the_lowest_empty_state_percent": {"S 3p": 30, "Ge 4s": 27, "Ge 4p": 18, "the rest": 24}}, "ground_state": {"method": "r²SCAN+rVV10", "program": "our DFT code", "energy_above_hull_meV_per_atom": 88, "magnetic_order": "none"}, "notes_on_the_results": {"notes": ["Part of Ge 4p lies far down, among the s bands, which pull its lower mark down to −12.5 eV, and can pull its centre too, which comes out at −6.10 eV, so neither is given as a value."]}, "run_times": {"this_property": ["Our DFT code, r²SCAN+rVV10 single point with density of states (10 atoms, 147 k-points, 1,536-point k-mesh for the density of states): 22 s on 16 vCPUs (AMD EPYC)."]}}